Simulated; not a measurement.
{"formula": "CuMg2Ta2O8", "space_group": "C2/c", "property": "Bader charges", "method": {"name": "r²SCAN+U (U = 3 eV on Cu), with Bader's analysis of the density", "program": "our DFT code", "known_error": "In our tests on over 100 crystals, our DFT code's and VASP's mean charges of an element differed by 0.01 e in the median, and by about 0.3 e at most, in perchlorates, where our DFT code's match a calculation with all the electrons."}, "notes": ["Sites are numbered by element in the order of the structure's list, and are given only where an element's atoms differ by 0.05 e or more.", "A Bader charge is not an oxidation state: in a salt it's usually smaller, and in an alloy it also counts how the atoms share the space.", "Our own script averages the atoms' charges, and gives any maximum of the density on a bond between two like atoms of a non-metal or metalloid to those atoms.", "The values leave out spin–orbit coupling.", "The remaining notes are on the crystal's structure and ground state.", "In our tests on ten oxides and oxychlorides of divalent Cu, the gap in r²SCAN with a U missed measured ones by 0.4 eV on average, and was from 1.0 too narrow to 0.4 too wide.", "r²SCAN+U can choose the wrong magnetic order, or give one to a crystal that really has none."], "caution": "The crystal's structure or ground state is in some doubt; see the notes after the results.", "values": {"mean_charges_e": {"Cu": 1.35, "Mg": 1.76, "Ta": 2.98, "O": -1.35}, "charges_of_unlike_sites_e": {"O1": -1.18, "O2": -1.25, "O3": -1.49, "O4": -1.49}, "mean_basin_volumes_Å3": {"Cu": 9.2, "Mg": 4.7, "Ta": 9.3, "O": 13.4}}, "structure": {"cell": {"a": 18.905, "b": 5.979, "c": 5.107, "beta": 91.6}, "sites": [["Cu", "4e", 0, 0.1471, 0.25], ["Mg", "8f", 0.2282, 0.1415, 0.2454], ["Ta", "8f", 0.1156, 0.336, 0.7336], ["O", "8f", 0.0576, 0.1318, 0.5645], ["O", "8f", 0.0718, 0.3893, 0.0667], ["O", "8f", 0.1869, 0.3979, 0.4495], ["O", "8f", 0.1907, 0.1454, 0.8762]], "relaxed_in": "r²SCAN+U (U = 3 eV on Cu)", "starting_structure": "a calculated one from the Materials Project"}, "ground_state": {"method": "r²SCAN+U", "program": "our DFT code", "energy_above_hull_meV_per_atom": 55, "magnetic_order": "ferromagnetic", "kind_of_order_is_decided_in_this_method": false}, "notes_on_the_results": {"notes": ["The remaining notes are on the crystal's structure and ground state.", "The magnetic order is undecided, since the lowest states are too close to rank with confidence."]}, "run_times": {"this_property": ["Our DFT code, r²SCAN+U single point with Bader charges (26 atoms, 128 k-points, spin-polarised): 50 s on 16 vCPUs (AMD EPYC)."]}}